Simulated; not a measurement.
{"formula": "YFeGe3", "space_group": "Cmmm", "property": "relaxed structure and formation energy", "method": {"name": "r²SCAN", "program": "dft", "known_error": "On magnetic metals in our tests, it missed measured formation enthalpies by 0.08 eV per atom and volumes by 2% on average. Its competing phases and elements may have used any of our builds. Put on one zero, their energies agreed within 0.13 meV per atom in nine of ten, but about one magnetic run in fifty ended in another state."}, "notes": ["A learned potential took the relaxation's first steps, and DFT finished it. No distortion of lower symmetry was looked for, except any that an order of spins or orbitals brings, so the crystal may be unstable against one.", "The hull is built from a list of measured and predicted phases of these elements, in the same method. Most of those were relaxed by a learned potential and then loosely by DFT, which in a few left the potential's cell as it was.", "In our tests the cohesive energies of 22 transition metals missed by 0.4 eV per atom on average, and a compound carries its elements' errors in proportion.", "The states at the Fermi level are averaged over about 0.1 eV.", "A label such as Ge1 counts that element's sites, in the structure's order.", "The formation energy is relative to hcp Y (ferromagnetic in r²SCAN, unlike the real metal; the moments lower that metal by about 40 meV per Y atom), ferromagnetic bcc Fe and diamond Ge.", "r²SCAN puts the magnetic metals Cr, Fe and Co too low in energy beside many of their compounds, so one that has been made can seem unstable, most of all where that element is among its competing phases. In our tests, the formation energies of CoSb, Co₂P, Zr₂Co, HfCo₂, FeGe, FeSi and Cr₃Si lay about 0.1 to 0.2 eV per atom above measured ones, but those of Pt's alloys with Cr or Fe (CrPt₃, FePt, FePt₃ and Fe₃Pt) lay about as far below.", "r²SCAN can give a metal moments that are too large, or that the real one lacks, and can choose the wrong order."], "caution": "Some of these results are doubtful; see the notes after them.", "values": {"formation_energy_eV_per_atom": -0.381, "energy_above_hull_meV_per_atom": 62, "cohesive_energy_eV_per_atom": 4.47, "band_gap_eV": 0.0, "states_at_fermi_level_per_eV_per_atom": 0.29, "unenhanced_sommerfeld_coefficient_mJ_per_K2_per_mol_of_atoms": 0.68, "density_g_per_cm3": 6.48, "volume_Å3_per_atom": 18.6, "magnetic_order": "antiferromagnetic", "kind_of_order_is_decided_in_this_method": true, "net_moment_μB_per_formula_unit": 0.0, "dimensions_of_bonding": 3, "is_polar": false, "nearest_neighbours_Å": {"Fe–Ge": 2.32, "Y–Ge": 3.1}, "neighbours": {"Y": "10 Ge at 3.10 to 3.21 Å and 4 Fe at 3.25 Å", "Fe": "5 Ge (4 at 2.32 and 1 at 2.33 Å) and 4 Y at 3.25 Å", "Ge1": "2 Fe at 2.32 Å, 1 Ge at 2.49 Å and 2 Y at 3.18 Å [4 more Ge at 2.95 Å]", "Ge2": "2 Fe at 2.32 Å, 1 Ge at 2.51 Å and 2 Y at 3.17 Å [4 more Ge at 2.95 Å]", "Ge3": "1 Fe at 2.33 Å, 2 Ge at 2.57 Å and 6 Y (4 at 3.10 and 2 at 3.21 Å)"}, "shortest_distances_of_other_pairs_Å": {"Y–Y": 3.99}, "lowest_mixture_of_other_formulas": [{"formula": "YFe2Ge2", "space_group": "I4/mmm", "share_of_atoms": 0.5, "formation_energy_eV_per_atom": -0.473, "structure_is_from": "the Materials Project"}, {"formula": "Y3Ge5", "space_group": "Fdd2", "share_of_atoms": 0.267, "formation_energy_eV_per_atom": -0.774, "structure_is_from": "the Materials Project"}, {"formula": "Ge", "share_of_atoms": 0.233}], "energy_above_that_mixture_meV_per_atom": 62}, "structure": {"cell": {"a": 4.181, "b": 21.392, "c": 4.159}, "sites": [["Y", "4i", 0, 0.1705, 0], ["Fe", "4j", 0, 0.3938, 0.5], ["Ge", "4i", 0, 0.4418, 0], ["Ge", "4j", 0, 0.0586, 0.5], ["Ge", "4j", 0, 0.2849, 0.5]], "relaxed_in": "r²SCAN", "before_relaxation": {"source": "a calculated one from the Alexandria database", "space_group": "Cmmm", "cell": {"a": 4.172, "b": 21.55, "c": 4.136}, "sites": [["Y", "4i", 0, 0.1705, 0], ["Fe", "4j", 0, 0.3922, 0.5], ["Ge", "4i", 0, 0.4408, 0], ["Ge", "4j", 0, 0.0595, 0.5], ["Ge", "4j", 0, 0.2862, 0.5]]}}, "notes_on_the_results": {"notes": ["Another structure of this formula, one built by analogy with a form of CeFeGe₃, in space group I4mm, lies 35 meV per atom above the crystal.", "The relaxed crystal is itself among the listed phases, one built by analogy with a form of YNiGe₃.", "Against the structure on which the magnetic orders were first compared, the lowest one's relaxation strains the crystal by up to 1.7%.", "Its electrons could fill whole bands, but these overlap the next by at least 1.22 eV."]}, "run_times": {"relaxation_and_ground_state": ["The learned potential PET-OMat, first guess at the structure, which DFT may not use (10 atoms): 9 s on 4 vCPUs (Intel Xeon).", "r²SCAN single point, 6 runs (10 atoms): from 13 s (240 k-points, light settings) to 30 s (240 k-points, spin-polarised, light settings) on 4 vCPUs, summing to 2.0 min.", "r²SCAN single point, 20 runs (spin-polarised): from 6 s (10 atoms, 243 k-points, light settings) to 35 s (20 atoms, 100 k-points, light settings) on 16 vCPUs (AMD EPYC), summing to 6.5 min.", "r²SCAN relaxation, 6 runs (spin-polarised): from 17 s (10 atoms, 243 k-points, 6 steps) to 68 s (20 atoms, 240 k-points, 5 steps) on 16 vCPUs (AMD EPYC), summing to 3.2 min.", "r²SCAN single point with band energies (20 atoms, 240 k-points, bands at 134 k-points, spin-polarised): 64 s on 16 vCPUs (AMD EPYC).", "Together these used 3.0 vCPU-hours."]}}